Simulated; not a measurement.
{"formula": "Zr5Ga2Sn2", "space_group": "Cmce", "property": "Mössbauer parameters", "of": {"nucleus": "119Sn"}, "method": {"name": "r²SCAN", "program": "dft", "known_error": "In our tests its isomer shifts missed 27 measured ones by 0.12 mm/s on average, and its splittings were typically a quarter off, and too large for tin(II)."}, "notes": ["The parameters are for atoms at rest. Velocities are for the γ ray of 23.87 keV. The splitting has the sign of eQVzz, for the excited level's tabulated quadrupole moment Q of −132 mb (Stone, IAEA, INDC(NDS)-0833, 2021).", "The isomer shift is against CaSnO₃ or SnO₂, from the density at the nucleus by a straight line that is fitted to the measured shifts of 27 sites. How well it ranks similar crystals hasn't been tested.", "Spin–orbit coupling is left out, which can move the gradients at and beside Sn. In our tests it moved some heavy elements' by next to nothing, and Bi's in Bi₂Se₃ by over half."], "values": {"sites": {"Sn": {"isomer_shift_mm_per_s": 1.86, "quadrupole_splitting_mm_per_s": -1.14, "Vzz_1e21_V_per_m2": 13.6, "asymmetry": 0.23, "Vzz_axis": "at 88° to its shortest bond (to Zr)"}}}, "structure": {"cell": {"a": 14.257, "b": 7.433, "c": 7.384}, "sites": [["Zr", "4a", 0, 0, 0], ["Zr", "16g", 0.1259, 0.1735, 0.3253], ["Ga", "8f", 0, 0.1262, 0.625], ["Sn", "8d", 0.212, 0, 0]], "relaxed_in": "r²SCAN", "starting_structure": "a calculated one from the Alexandria database"}, "ground_state": {"method": "r²SCAN", "program": "dft", "energy_above_hull_meV_per_atom": 92, "magnetic_order": "none"}, "notes_on_the_results": {"notes": ["By Löwdin's projections, Sn's valence shell holds 1.38 s and 3.11 p electrons, of which the p orbital along the axis of Vzz holds 0.95 electrons, and the two across it 1.08 each on average. These counts move charge from anions to cations, so they compare only between sites with like neighbours, and to about 0.03 electron. In our tests an imbalance of under 0.2 electron followed the gradient poorly. In a few test crystals an s electron was worth about +3.6 mm/s of shift, and a p electron −0.4."]}, "run_times": {"this_property": ["r²SCAN single point with electric field gradients, 2 runs (18 atoms): 29 s (256 k-points) and 50 s (560 k-points) on 16 vCPUs (Intel Xeon).", "r²SCAN single point (18 atoms, 256 k-points): 37 s on 16 vCPUs (Intel Xeon).", "Together these used 31 vCPU-minutes."]}}